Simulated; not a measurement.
{"formula": "Sr3MgZn2", "space_group": "P4/mmm", "property": "plasma frequency and Fermi velocity", "method": {"name": "r²SCAN", "program": "The DFT code and BoltzTraP2 26.3.1", "known_error": "In our tests on 28 metals, its plasma frequencies missed the measured ones by 13% in the median and were mostly too high, most of all in the magnets Fe and FeSn, at 1.7 and 2.6 times the measured."}, "notes": ["BoltzTraP2 interpolated the bands from 126 irreducible k-points. The sums over the Fermi surface are at 300 K, without spin–orbit coupling. The plasma frequency is Drude's, unscreened. All electrons are taken to have one mean free path λ, which isn't calculated. Correlations that make electrons heavier are left out."], "values": {"plasma_frequency_eV": 4.3, "rms_fermi_velocity_1e5_m_per_s": 5.59, "resistivity_times_mean_free_path_1e-16_ohm_m2": 16.8, "lowest_plasma_frequency_eV": 4.23, "highest_plasma_frequency_eV": 4.33, "resistivity_times_mean_free_path_along_best_axis_1e-16_ohm_m2": 15.9, "resistivity_times_mean_free_path_along_worst_axis_1e-16_ohm_m2": 19.1}, "structure": {"cell": {"a": 3.915, "c": 12.399}, "sites": [["Sr", "1a", 0, 0, 0], ["Sr", "2g", 0, 0, 0.3093], ["Mg", "1d", 0.5, 0.5, 0.5], ["Zn", "2h", 0.5, 0.5, 0.159]], "relaxed_in": "r²SCAN", "starting_structure": "a calculated one from the Alexandria database"}, "ground_state": {"method": "r²SCAN", "program": "dft", "energy_above_hull_meV_per_atom": 39, "magnetic_order": "none"}, "notes_on_the_results": {"notes": ["The plasma frequency is 4.33 eV in the ab plane and 4.23 along c, with a root mean square of 4.30. On their own k-mesh, these sums have 0.71 states per eV and atom at the Fermi level.", "The resistivity times λ is 15.9 × 10⁻¹⁶ Ω m² in the ab plane and 19.1 along c, with a harmonic mean of 16.8."]}, "run_times": {"this_property": ["r²SCAN single point with band energies, 2 runs (6 atoms, 256 k-points): 13 s (bands at 126 k-points) and 16 s (bands at 56 k-points) on 4 vCPUs (AMD EPYC).", "r²SCAN single point with band energies (6 atoms, 256 k-points, bands at 320 k-points): 10 s on 16 vCPUs (AMD EPYC).", "BoltzTraP2, band interpolation and Boltzmann transport, 2 runs (6 atoms, 7 bands): 8 s (56 irreducible k-points) and 12 s (126 irreducible k-points) on 4 vCPUs (AMD EPYC).", "Together these used 5.9 vCPU-minutes."]}}